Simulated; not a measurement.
{"formula": "VCr2Fe", "space_group": "F-43m", "property": "magnetocrystalline anisotropy and orbital moments", "method": {"name": "r²SCAN with spin–orbit coupling, by second variation with a local stand-in for r²SCAN's exchange–correlation kernel in the spins' response", "program": "dft", "known_error": "We haven't tested its orbital moments against measurements."}, "notes": ["Orbital moments are means over a site's atoms, within atomic spheres, in second variation, and positive where parallel to the atom's spin.", "The finest k-mesh has 729 points, with 42 empty bands and a smearing of 0.1 eV.", "The remaining notes are on the crystal's structure and ground state.", "r²SCAN puts the magnetic metals Cr, Fe and Co too low in energy beside many of their compounds, so one that has been made can seem unstable, most of all where that element is among its competing phases.", "r²SCAN can give a metal moments that are too large, or that the real one lacks, and can choose the wrong order."], "structure": {"cell": {"a": 5.921}, "sites": [["V", "4a", 0, 0, 0], ["Cr", "4b", 0.5, 0.5, 0.5], ["Cr", "4c", 0.25, 0.25, 0.25], ["Fe", "4d", 0.75, 0.75, 0.75]], "relaxed_in": "r²SCAN", "starting_structure": "a calculated one from the Open Quantum Materials Database"}, "values": {"anisotropy_constant_MJ_per_m3": null, "spin_magnetisation_T": 0.2, "orbital_moments_μB": {"spins along a": {"V": -0.02, "Cr1": -0.018, "Cr2": -0.013, "Fe": 0.037}}}, "ground_state": {"method": "r²SCAN", "program": "dft", "energy_above_hull_meV_per_atom": 118, "magnetic_order": "ferrimagnetic"}, "notes_on_the_results": {"notes": ["In the calculated order, spins are opposed in all of the Cr1–Cr2 pairs at 2.56 Å and in all of the Cr1–Fe pairs at 2.56 Å. An element's sites are numbered as they come in the structure. The real crystal's pattern can be another.", "Spin–orbit coupling is added to the collinear state by second variation. In r²SCAN the spin moments within atomic spheres are V −1.54, Cr1 −2.44, Cr2 2.42, Fe 2.85 μB.", "The crystal and its order are cubic, so to second order in the coupling no direction is favoured. The fourth-order constant that is left isn't calculated. In a metal it is usually some hundredths of a MJ/m³, but can be much more where an atom has a large orbital moment."]}, "run_times": {"this_property": ["r²SCAN single point with force-theorem magnetic anisotropy (4 atoms, 9×9×9 k-mesh, spin-polarised): 20 s on 4 vCPUs (AMD EPYC)."]}}